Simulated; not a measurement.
{"formula": "La2MgRh2", "space_group": "P4/mbm", "property": "electric field gradients and quadrupole couplings", "method": {"name": "r²SCAN", "program": "dft", "known_error": "In our tests on 74 crystals, 83 quadrupole couplings of various elements lay typically 10% from the measured ones, and within 25% four times in five, though small ones can be far off."}, "notes": ["The gradients are for atoms at rest. Vzz is the tensor's principal value of largest size. A coupling is the size of eQVzz/h, for the isotope's tabulated quadrupole moment Q (Stone, IAEA, INDC(NDS)-0833, 2021)."], "caution": "Some of these results are doubtful; see the notes after them.", "values": {"sites": {"La": {"Vzz_1e21_V_per_m2": 5.57, "asymmetry": 0.75, "Vzz_axis": "at right angles to c", "isotope": "139La", "quadrupole_coupling_size_MHz": 27.7, "highest_NQR_line_MHz": 5.59}, "Mg": {"Vzz_1e21_V_per_m2": 1.64, "asymmetry": 0.0, "isotope": "25Mg", "quadrupole_coupling_size_MHz": 7.88, "highest_NQR_line_MHz": 2.36}, "Rh": {"Vzz_1e21_V_per_m2": 6.55, "asymmetry": 0.81}}}, "structure": {"cell": {"a": 7.787, "c": 3.885}, "sites": [["La", "4g", 0.1608, 0.6608, 0], ["Mg", "2b", 0, 0, 0.5], ["Rh", "4h", 0.3518, 0.8518, 0.5]], "relaxed_in": "r²SCAN", "starting_structure": "a calculated one from the Alexandria database"}, "ground_state": {"method": "r²SCAN", "program": "dft", "energy_above_hull_meV_per_atom": 69, "magnetic_order": "none"}, "notes_on_the_results": {"notes": ["At Mg and Rh, a coarser mesh of k-points may change the gradient by up to a quarter, or by 0.04 × 10²¹ V/m² where it is small.", "Where the asymmetry is near 1, Vzz's sign and axis say little."]}, "run_times": {"this_property": ["r²SCAN single point with electric field gradients (10 atoms, 1,664 k-points): 15 s on 16 vCPUs (AMD EPYC).", "r²SCAN single point with electric field gradients (10 atoms, 784 k-points): 47 s on 4 vCPUs (Intel Xeon).", "Together these used 7.1 vCPU-minutes."]}}